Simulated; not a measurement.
{"formula": "BaZnGaF7", "space_group": "P2_1/c", "property": "effective masses", "method": {"name": "r²SCAN without spin–orbit coupling or phonons, as the bare bands' conductivity masses, averaged over each edge's carriers at 300 K", "program": "The DFT code and BoltzTraP2 26.3.1", "known_error": "We have no test on bands as narrow as its holes', whose masses depend strongly on the functional, and whose real carriers often hop as small polarons, while in our tests the electrons' masses of 12 semiconductors were 8% off HSE06's."}, "notes": ["A carrier's mass is the harmonic mean over directions.", "The distance to the next band is the least at one k-point, among the states within 0.1 eV of the edge.", "A density-of-states mass gives the effective density of states at 300 K, and can lie under the conductivity mass where a band isn't parabolic.", "Values are capped at 50 mₑ. A heavier mass is only rough, and the interpolation's noise can make it far too light.", "Coordinates of k are in the reciprocal axes of the conventional cell.", "The remaining notes are on the crystal's structure and ground state.", "The gap of a halide in r²SCAN is typically 25 to 35% too narrow, by our tests."], "structure": {"cell": {"a": 5.381, "b": 10.792, "c": 9.053, "beta": 94.91}, "sites": [["Ba", "4e", 0.2221, 0.1682, 0.0406], ["Zn", "4e", 0.1825, 0.5631, 0.1145], ["Ga", "4e", 0.31, 0.6204, 0.7388], ["F", "4e", 0.0152, 0.5209, 0.7254], ["F", "4e", 0.1106, 0.7329, 0.2096], ["F", "4e", 0.1509, 0.095, 0.5018], ["F", "4e", 0.2886, 0.5919, 0.5304], ["F", "4e", 0.3327, 0.6511, 0.9431], ["F", "4e", 0.4007, 0.2112, 0.7798], ["F", "4e", 0.4997, 0.5294, 0.2376]], "relaxed_in": "r²SCAN", "starting_structure": "a measured one from the Crystallography Open Database"}, "values": {"electron_mass_mₑ": 0.53, "electron_masses_by_direction_mₑ": {"at 17° from [101]": 0.52, "along b": 0.53, "at 12° from [10−1]": 0.55}, "electron_density_of_states_mass_mₑ": 0.53, "effective_density_of_conduction_states_at_300_K_per_cm3": 9.6e+18, "conduction_bottom_at": "Γ", "distance_to_the_next_conduction_band_eV": 1.14, "hole_mass_mₑ": "over 50", "hole_masses_by_direction_mₑ": {"normal to the bc plane": 44, "along b": "over 50", "along c": "over 50"}, "hole_density_of_states_mass_mₑ": 24, "effective_density_of_valence_states_at_300_K_per_cm3": 2.9e+21, "valence_top_at": "zone-boundary point k = (0, 0.5, 0.5)", "distance_to_the_next_valence_band_eV": 0.0}, "ground_state": {"method": "r²SCAN", "program": "dft", "energy_above_hull_meV_per_atom": 0, "magnetic_order": "none"}, "notes_on_the_results": {"notes": ["The valence band comes within 0.02 eV of its top at Γ too.", "Holes, whose edge lies at the zone-boundary point k = (0, 0.5, 0.5): 43.9 mₑ normal to the bc plane, 69 along b and 140 along c, with a harmonic mean of 68. Their band comes within 0.02 eV of that edge at Γ, where the gap counts as direct. Their density-of-states mass, with all bands and valleys, is 23.9 mₑ. Two bands meet at the edge."]}, "run_times": {"this_property": ["r²SCAN single point with band energies, 6 runs (40 atoms, 24 k-points): from 11 s (bands at 1 k-point) to 73 s (bands at 320 k-points) on 16 vCPUs (AMD EPYC), summing to 4.6 min.", "BoltzTraP2, band interpolation and Boltzmann transport (40 atoms, 9 bands, 278 irreducible k-points): 4 s on 4 vCPUs (AMD EPYC).", "Together these used 74 vCPU-minutes."]}}